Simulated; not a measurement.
{"step": "H in the O vacancy → the vacancy + H on a nearby anion, in a cell of charge +1", "site": "a vacancy of O", "place": "1.6 Å into the amorphous InGaZnO₄ from interface 2, amorphous InGaZnO₄ over amorphous Al₂O₃", "stack": "amorphous Al₂O₃ on amorphous InGaZnO₄", "series": ["the reactions of one O vacancy (at O109, a vacancy of O) in a stack of amorphous Al₂O₃ on amorphous InGaZnO₄, by the reagent", "the step H in the O vacancy → the vacancy + H on a nearby anion, in a cell of charge +1, at the O vacancy of amorphous InGaZnO₄ in a stack of amorphous Al₂O₃ on amorphous InGaZnO₄, by its depth at interface 2, amorphous InGaZnO₄ over amorphous Al₂O₃", "H in the O vacancy → the vacancy + H on a nearby anion, in a cell of charge +1, at the vacancy that O109 leaves in a stack of amorphous Al₂O₃ on amorphous InGa₃Zn₂O₈, and in stacks made from the same glass, by the channel's share of In among In and Ga"], "model": "The clean cell has 270 atoms and is 11.0 × 11.0 Å in the plane. It repeats 14 Å of amorphous InGaZnO₄ and 11 Å of amorphous Al₂O₃, with no vacuum. The periodic stack has 14 Å of amorphous InGaZnO₄ and 11 Å of amorphous Al₂O₃, with two abrupt interfaces and no hydrogen. Both glasses were melted and quenched together, with walls to keep their cations from mixing, on the learned potential NEP89, and then annealed on the learned potential PET-MAD, while a restraint kept the layers from polarising along the normal. This one was chosen from 8 that r²SCAN relaxed, by their energies, gaps, built-in fields and odd coordinations. r²SCAN aged it by keeping whichever of 630 local disturbances lowered it, and relaxed its atoms and its period at a fixed area. The disorder of so small a cell leaves a built-in field of about 0.4 V/nm in the amorphous InGaZnO₄, in r²SCAN. It is one model of many possible local structures.", "method": "Plane-wave PAW DFT in our DFT code, with waves that fade out about a cutoff of 510 eV and end at 561, the one k-point (¼, ¼, ¼) and 0.01 eV of Gaussian smearing. A model of springs sketched routes for this step, with its possible partners and the sides from which they meet. A learned potential followed those, and proposed 4 routes. The meta-GGA r²SCAN took a single point at each one's top, and relaxed the ends of each, with all atoms free in a fixed lattice. It ran a climbing-image nudged elastic band of five inner images on 1 of them. The screened hybrid HSE06 then relaxed that route's ends and band again. The values in the double range-separated hybrid HISS are single points on HSE06's structures. A charge's periodic images are removed by this study's own solution of Komsa and Pasquarello's model for layered dielectrics. A band edge is the bulk's in the same functional, lined up by the potential in its layer. Every functional's start, top and end were solved with a search for lower electronic states. This is one step at one site of one model, and another mechanism can be lower. The energies have no vibrations, tunnelling or temperature.", "known_errors": "Against 10 measured activation energies of H₂'s reaction with dangling bonds and of the H's loss, with zero-point terms, HSE06 was 0.35 eV off on average (16% of their size). That missed our marks, but beat predicting no change between like cases. The others' mean misses were: HISS 0.36 eV (17%), r²SCAN 0.39 eV (18%). At the Si and Ge of a channel, its barriers counted from H₂ in the gas were on average 0.33 eV too low (21%), and its energies to free an H atom 0.48 eV too high (18%). Some of the measured barriers count from H₂ dissolved in the oxide, which could move that first error by 0.1 eV (6%) either way. Those are all in Si, SiGe, SiC or SiO₂, and no other material's, passivant's or step's energy was checked. In 162 cases drawn at random, a wider search from another seed found a top over 0.1 eV lower in r²SCAN for 11, by up to 1.05 eV (65% of its barrier). In 124 cases, VASP's r²SCAN barrier on the same structures differed by 0.01 eV on average (0.9%).", "notes": ["In r²SCAN another route's end, with the products placed otherwise, lies 0.31 eV under this one's, so the barrier from there is that much higher."], "conventions": "The reaction energy is the end's less the start's. Each is this route's own local minimum, with the reactants or the products side by side, and their lowest form can lie well under it. Atoms keep their numbers in the clean stack, but for added ones and the site's own H, which follow those, and z runs across the layers. Each near atom is given in one periodic image, so a bond may cross the cell's edge. An IAO charge is an atom's charge in our DFT code's intrinsic atomic orbitals. This thin cell's gap is wider than the bulk's, so it can hold a carrier on atoms that it would leave in a thick layer.", "bonds_in_HSE06": {"broken": ["In37–O218", "Zn49–H271", "Zn52–O126", "Zn55–H271"], "formed": ["In35–Zn49", "In37–O100", "Zn52–O265", "O126–H271"]}, "barrier_eV": {"HSE06": 1.55, "HISS": 1.8, "r²SCAN": 1.49}, "reverse_barrier_eV": {"HSE06": 0.98, "HISS": 1.06, "r²SCAN": 0.83}, "reaction_energy_eV": {"HSE06": 0.57, "HISS": 0.74, "r²SCAN": 0.66}, "agreement_of_the_functionals": {"spread_of_the_barrier": "0.31 eV, or 20% of HSE06's barrier", "all_give_the_reaction_energy_one_sign": true}, "paths": {"HSE06": {"distance_along_it_angstrom": [0.0, 0.59, 1.06, 1.67, 2.42, 3.34, 4.14], "uncorrected_energy_eV": [0.0, 0.15, 0.58, 1.55, 0.89, 0.65, 0.56], "lengths_angstrom": {"In35–Zn49": [3.33, 3.34, 3.3, 3.21, 2.96, 2.81, 2.75], "In35–H271": [2.32, 2.2, 2.15, 2.12, 2.33, 2.5, 2.55], "In37–O100": [2.96, 2.93, 2.93, 2.92, 2.9, 2.73, 2.38], "In37–O218": [2.4, 2.41, 2.41, 2.4, 2.43, 2.57, 2.95], "Zn49–H271": [1.64, 1.61, 1.58, 1.77, 2.13, 2.38, 2.64], "Zn52–O126": [1.99, 1.98, 1.98, 2.06, 2.2, 2.69, 2.89], "Zn52–O265": [2.89, 2.9, 2.9, 2.85, 2.66, 2.12, 2.02], "Zn55–H271": [1.89, 1.88, 2.04, 2.32, 2.76, 3.35, 3.72], "O126–H271": [2.81, 2.52, 2.07, 1.33, 0.98, 0.97, 0.96]}}, "r²SCAN": {"distance_along_it_angstrom": [0.0, 0.81, 1.66, 2.25, 2.82, 3.53, 4.14], "uncorrected_energy_eV": [0.0, 0.31, 1.49, 1.03, 0.88, 0.71, 0.65], "lengths_angstrom": {"In35–Zn49": [3.32, 3.32, 3.2, 3.02, 2.84, 2.78, 2.74], "In35–H271": [2.35, 2.19, 2.15, 2.29, 2.43, 2.51, 2.57], "In37–O100": [2.86, 2.78, 2.82, 2.76, 2.65, 2.5, 2.37], "In37–O218": [2.4, 2.43, 2.4, 2.44, 2.54, 2.67, 2.86], "Zn49–H271": [1.62, 1.58, 1.74, 2.06, 2.2, 2.43, 2.69], "Zn52–O126": [1.98, 1.97, 2.06, 2.16, 2.34, 2.75, 2.89], "Zn52–O265": [2.88, 2.9, 2.83, 2.71, 2.44, 2.08, 2.02], "Zn55–H271": [1.85, 1.93, 2.32, 2.65, 2.99, 3.42, 3.76], "O126–H271": [2.83, 2.31, 1.33, 0.99, 0.97, 0.97, 0.97]}}}, "hydrogen's_vibrations_in_r²SCAN": {"moving_atoms_with_all_others_held": ["H271"], "harmonic_modes_per_cm": {"start": [671, 889, 1555], "top": ["1189i", 1052, 1191], "end": [635, 936, 3561]}, "zero_point_energy_to_add_eV": {"barrier": {"H": -0.054, "D": -0.038}, "reverse_barrier": {"H": -0.179, "D": -0.127}, "reaction_energy": {"H": 0.125, "D": 0.088}}}, "rates": {"about": "Estimates as (kT/h) exp(−barrier/kT), with any zero-point term above, and with no entropy or tunnelling. They are for atoms that already lie as at that end, so the supply of a reactant isn't in them. A barrier under 0.15 eV has none, nor has a path with no top between its ends, or an end that is held or that lies over a dip. The isotope ratio is from the harmonic partition functions of the modes above. An error of 0.1 eV is a factor of 18 at 125 °C, and of 6 at 400 °C.", "forward at 125 °C": {"log10_per_second": {"HSE06": -6.0, "HISS": -9.2, "r²SCAN": -5.3}, "spread_in_decades": 3.9, "rate_over_that_with_D_for_every_moving_H": 1.8}, "forward at 400 °C": {"log10_per_second": {"HSE06": 1.9, "HISS": 0.1, "r²SCAN": 2.4}, "spread_in_decades": 2.3, "rate_over_that_with_D_for_every_moving_H": 1.6}, "reverse at 125 °C": {"log10_per_second": {"HSE06": 2.8, "HISS": 1.8, "r²SCAN": 4.7}, "spread_in_decades": 2.9, "rate_over_that_with_D_for_every_moving_H": 5.0}, "reverse at 400 °C": {"log10_per_second": {"HSE06": 7.1, "HISS": 6.6, "r²SCAN": 8.3}, "spread_in_decades": 1.7, "rate_over_that_with_D_for_every_moving_H": 2.7}}, "electrons_in_HSE06": {"gap of amorphous InGaZnO₄, eV": 2.62, "start": {"iao_charges": {"H271": -0.47, "Zn49": 1.49, "Zn55": 1.52, "In35": 1.14, "In32": 1.23, "O126": -0.97}}, "top": {"iao_charges": {"H271": -0.03, "Zn49": 1.27, "Zn55": 1.46, "In35": 1.04, "In32": 1.19, "O126": -0.93}, "localised orbitals over the valence edge of amorphous InGaZnO₄": [{"eV": 1.05, "spin": "both", "filling": 1.0, "largest_shares": {"H271": 0.2, "O126": 0.18, "Zn49": 0.16, "Zn55": 0.07}}]}, "end": {"iao_charges": {"H271": 0.35, "Zn49": 1.28, "Zn55": 1.49, "In35": 0.61, "In32": 1.18, "O126": -0.77}, "localised orbitals over the valence edge of amorphous InGaZnO₄": [{"eV": 1.01, "spin": "both", "filling": 1.0, "largest_shares": {"Zn49": 0.23, "In35": 0.16, "O256": 0.09, "Zn55": 0.07}}, {"eV": 5.54, "spin": "both", "filling": 0.0, "largest_shares": {"Zn55": 0.07, "In35": 0.06, "Zn49": 0.05, "In27": 0.03}}]}}, "ends_in_HSE06": {"start": [{"atom": "H271", "bonds_angstrom": {"Zn49": 1.637, "Zn55": 1.886}, "bond_angles_degrees": [119.8]}, {"atom": "Zn49", "bonds_angstrom": {"H271": 1.637, "O63": 1.971, "O94": 2.005, "O80": 2.06}, "bond_angles_degrees": [80.1, 102.6, 105.0, 108.8, 118.1, 128.6]}, {"atom": "Zn55", "bonds_angstrom": {"H271": 1.886, "O116": 1.955, "O120": 1.957, "O136": 1.993, "O65": 2.25}}, {"atom": "In35", "bonds_angstrom": {"O231": 2.05, "O126": 2.069, "O256": 2.131, "O65": 2.217, "O91": 2.336}}, {"atom": "In32", "bonds_angstrom": {"O257": 2.07, "O209": 2.126, "O256": 2.135, "O80": 2.16, "O135": 2.179}}, {"atom": "O126", "bonds_angstrom": {"Ga16": 1.818, "Zn52": 1.985, "In35": 2.069}, "bond_angles_degrees": [99.8, 122.8, 136.4]}], "end": [{"atom": "H271", "bonds_angstrom": {"O126": 0.964}}, {"atom": "Zn49", "bonds_angstrom": {"O63": 2.062, "O94": 2.069, "O80": 2.094, "In35": 2.748}, "bond_angles_degrees": [76.9, 97.1, 100.7, 103.2, 112.0, 157.7]}, {"atom": "Zn55", "bonds_angstrom": {"O120": 1.961, "O116": 1.977, "O136": 2.008, "O65": 2.183}, "bond_angles_degrees": [77.2, 94.7, 97.0, 97.6, 115.4, 168.2]}, {"atom": "In35", "bonds_angstrom": {"O231": 2.101, "O256": 2.194, "O65": 2.305, "O126": 2.341, "O91": 2.419, "Zn49": 2.748}}, {"atom": "In32", "bonds_angstrom": {"O257": 2.064, "O209": 2.132, "O256": 2.136, "O80": 2.161, "O135": 2.187}}, {"atom": "O126", "bonds_angstrom": {"H271": 0.964, "Ga16": 1.871, "In35": 2.341}, "bond_angles_degrees": [91.3, 104.9, 115.3]}]}, "near_atoms_in_HSE06_angstrom": {"start": {"H271": [0.48, -0.75, -1.14], "O126": [0.27, 0.52, 1.36], "Zn49": [-1.1, -1.11, -0.91], "In35": [1.73, -0.84, 0.82], "Zn55": [0.96, 0.85, -2.03], "Ga16": [0.22, 2.22, 0.73], "O63": [-2.14, -1.09, 0.76], "Zn52": [-0.98, -0.69, 2.32], "O116": [0.4, 2.46, -1.06], "O88": [-2.23, 1.18, -0.99], "O65": [2.71, 0.49, -0.66], "O91": [0.48, -1.95, 2.44], "Ga15": [-3.19, 0.51, 0.41], "O256": [1.63, -2.88, 0.23], "O120": [-0.47, 0.76, -3.36], "O94": [-2.35, -0.86, -2.46], "O238": [1.98, 2.84, 1.19], "O80": [-1.22, -3.05, -1.59], "O232": [-0.96, 3.2, 1.67], "In32": [0.9, -3.46, -1.69], "Zn42": [0.34, -3.66, 1.55], "O231": [3.57, -1.34, 1.58], "O100": [-3.57, 1.7, 1.72], "O68": [-1.64, -0.13, 4.06], "O209": [0.22, -2.69, -3.55], "Zn60": [0.09, 1.07, 4.41], "O95": [1.45, 2.46, 3.85], "O265": [-2.93, -2.71, 3.01], "In34": [3.45, -3.41, 1.53], "In37": [-3.68, 0.61, 4.47], "O218": [-2.75, 1.2, 6.6]}, "top, those over 0.1 Å from the start": {"H271": [0.0, 0.0, 0.0], "O126": [0.2, 0.54, 1.2], "Zn49": [-0.97, -1.15, -0.93], "In35": [1.76, -0.91, 0.75], "Ga16": [0.22, 2.32, 0.7]}, "end, those over 0.1 Å from the start": {"H271": [-0.6, 0.29, 1.31], "O126": [0.23, 0.7, 1.58], "Zn49": [-0.91, -1.18, -0.85], "In35": [1.47, -0.97, 0.51], "Ga16": [0.22, 2.37, 0.72], "Zn52": [-1.44, -1.38, 2.69], "O91": [0.34, -1.97, 2.4], "O256": [1.65, -3.14, 0.28], "O94": [-2.28, -0.88, -2.38], "O232": [-1.08, 3.23, 1.6], "O231": [3.3, -1.33, 1.47], "O100": [-3.58, 1.61, 1.85], "O68": [-1.81, -0.1, 4.11], "Zn60": [0.07, 1.1, 4.29], "O265": [-2.95, -2.7, 2.91], "In37": [-3.84, 0.74, 4.05], "O218": [-2.7, 1.29, 6.71]}}, "run_times": ["r²SCAN relaxation in our DFT code (270 atoms): 71 s on 16 vCPUs (AMD EPYC).", "r²SCAN single point with a search for lower states in our DFT code, 4 runs (270 atoms): 135 to 250 s each on 16 vCPUs (AMD EPYC).", "sketches of the reaction's routes from a model of springs: 4 s on 2 vCPUs (AMD EPYC).", "searches for saddles and their ends with a learned potential, and not DFT (270 atoms): 46 s on one shared H100.", "r²SCAN single point in our DFT code, 4 runs (270 atoms): 46 to 77 s each on 16 vCPUs (AMD EPYC, Intel Xeon).", "r²SCAN relaxation of a reaction's end in our DFT code, 8 runs (270 atoms): 97 to 209 s each on 16 vCPUs (AMD EPYC).", "r²SCAN elastic band in our DFT code (270 atoms): 966 s on 16 vCPUs (AMD EPYC).", "HSE06 relaxation in our DFT code (270 atoms): 19 s on one H200.", "HSE06 single point with a search for lower states in our DFT code, 4 runs (270 atoms): 35 to 44 s each on one H200.", "HSE06 relaxation of a reaction's end in our DFT code, 2 runs (270 atoms): 24 to 26 s each on one H200.", "HSE06 elastic band in our DFT code (270 atoms): 102 s on one H200.", "HISS single point with a search for lower states in our DFT code, 3 runs (270 atoms): 56 to 76 s each on one H200.", "HISS single point with a search for lower states in our DFT code (270 atoms): 63 s on one H100.", "r²SCAN displacements of hydrogen in our DFT code, 3 runs (270 atoms): 193 to 255 s each on 16 vCPUs (AMD EPYC)."]}